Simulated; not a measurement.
{"fragment": "SiH4", "formula": "SiH4", "covered_by": "CH2CHCH2*, 6 in the cell, or 3.8 a nm²", "face": "PtSi(011)", "about": "Part of a network of reactions for the thermal atomic layer deposition of PtSi on itself. The slab was cut from the crystal at rev-vdW-DF2's lattice (a = 5.657, b = 3.626, c = 5.967 Å), and is 8.2 Å thick, with its lowest 50% of atoms held and Si outermost. In rev-vdW-DF2 it had the lowest surface energy of 37 endings of 9 low-index faces that aren't polar, each in its smallest cell, at chemical potentials midway between those of the film's equilibria with its two neighbouring solids. In rev-vdW-DF2's tests of this slab with Cl, CO and an adatom, a finer k-mesh than the energies' moved an energy of adsorption by up to 0.02 eV (1.4%), and more held layers by 0.11 eV (9.7%), where the percentages are of those energies' mean size.", "method": "Plane-wave PAW DFT in our DFT code. rev-vdW-DF2 made the structures and vibrations, from starts that learned potentials proposed, and r²SCAN+rVV10, optB88-vdW and RPBE are single points on those structures. optB88-vdW is close kin to rev-vdW-DF2, so their agreement shows little. RPBE has no dispersion, so it binds large fragments too weakly, to the slab and to each other. A star marks what is adsorbed. Energies are electronic, with no zero-point energy unless they say so. PET-MAD ran with D3 dispersion. The slab is Pt48Si48, with its lowest 48 atoms held, in a cell of 1.58 nm² by 27.5 Å, with a dipole correction. Its k-mesh is 2×2 shifted for structures and 2×2 shifted for energies, which are extrapolated from a Gaussian smearing of 0.2 eV. Each energy had a search for lower electronic states. rev-vdW-DF2's also tested for a magnet, and the other methods have spin only where it found one. In a bond or a structure the slab's atoms are marked (s) and the layer's (l), and z is from the slab's highest atom under the layer alone. Atoms count as bonded within 1.22 times the sum of their covalent radii plus 0.1 Å, and hollows of different stacking aren't told apart. Wavenumbers are with the slab held still, so by the reduced mass the stretch of a bond to one of its atoms is too low, by up to about half where that atom is much the lighter. The layer is held still too, so the stretch of a heavy atom's bond to one of its light atoms can be several times too low. The layer's copies are spectators, and whatever the equation names is added to them. Every structure has that same count, which stay whole on the slab but are arranged anew, and its energy is taken against the layer alone, as its own search arranged it, which needn't be the lowest way. What is added can squeeze the spectators into the rest of a small cell, which can cost more than on a wide face at this coverage. Only a metal atom that is added, bare or in a complex, may bond to spectators, and not if one of its ligands is their like. Any other bond to one counts as another species, and so as another step. Whether such a layer would form, or last at a process's temperature, isn't tested here.", "the_layer_alone_in_rev-vdW-DF2": {"copies_by_their_bonds": {"C to 1 Si": 4, "C to 1 Pt; C to 1 Si (×2)": 2}}, "known_errors": ["Against 9 binding energies of H, O and small molecules on Ru, Rh and Ir, derived from measurements, the mean absolute error was 0.33 eV (29% of the mean size) in rev-vdW-DF2, 0.49 (43%) in r²SCAN+rVV10, 0.33 (29%) in optB88-vdW and 0.29 (25%) in RPBE. In rev-vdW-DF2, all of them were too strong. RPBE's error is mostly that of NH₃ and two alkanes, which it binds too weakly or not at all. In rev-vdW-DF2, 7 differences between them of over 0.2 eV (0.61 on average) were 25% off, and 100% had the right sign. So rev-vdW-DF2 missed our pass mark (0.2 eV and 25%, with differences under 50% off and 85% right in sign). Trends between faces are barely tested. No measured case had a halogen, a precursor or a large ligand, or was on Mo or a compound.", "That check is of clean faces. Among spectators only two values were checked, water's binding among O on Ru and CO's barrier to burning among O on Rh (with 0.44 of a layer, against the measured 0.5), and the mean absolute error was 0.18 eV (20% of the mean size) in rev-vdW-DF2, 0.33 (37%) in r²SCAN+rVV10, 0.18 (21%) in optB88-vdW and 0.27 (30%) in RPBE. These are too few for a pass.", "A lower arrangement may exist. A fragment that is no step's reactant has seldom had such a start.", "Of 161 random states and tops on covered faces, a search twice as long from another seed found one lower by over 0.1 eV for 29 (18%), by 1.12 eV at most, and only a higher one for 25. It found one for 1 of the 2 that had none.", "In 14 random cases with no spin in the narrower cells, VASP's r²SCAN+rVV10 gave the saddles' heights over their two ends within 0.008 eV of this program's on average (1.0% of their mean size), and 0.04 eV at worst."], "search": "The learned potential PET-MAD relaxed 56 starts, and then 32 changes to the lowest. The starts brought the free molecule down onto the layer or into a hole in it, or took its poses from the clean face, so a lower form may lie behind a barrier. Another learned potential relaxed the lowest again. DFT relaxed 5 of the proposed structures.", "reaction": "SiH4(g) → SiH4*", "its_energy_eV": {"covered": {"rev-vdW-DF2": -0.27, "r²SCAN+rVV10": -0.28, "optB88-vdW": -0.37, "RPBE": 0.21, "range": "0.58 eV, 205% of their mean size (0.10 eV without RPBE)", "signs": "differ, but only by RPBE's"}, "clean": {"rev-vdW-DF2": -0.22, "r²SCAN+rVV10": -0.24, "optB88-vdW": -0.28, "RPBE": 0.13}}, "rise_from_the_clean_face_eV": {"rev-vdW-DF2": -0.06, "r²SCAN+rVV10": -0.04, "optB88-vdW": -0.09, "RPBE": 0.08, "range": "0.17 eV, of values near zero (0.05 eV without RPBE)", "signs": "differ, but only by RPBE's"}, "in_rev-vdW-DF2": {"bonded": "it lies clear of the slab", "bonded_on_the_clean_face": "no bond to the slab", "bonds_to_the_slab_Å": "none, and the nearest contact is 3.40 Å", "own_bonds_Å": {"Si1–H2": 1.49, "Si1–H3": 1.49, "Si1–H4": 1.49, "Si1–H5": 1.49}, "bader_charge_e": -0.0, "bader_charges_e": {"Si1": 2.62, "H2": -0.66, "H3": -0.65, "H4": -0.65, "H5": -0.66}, "work_function_eV": {"the_layer_alone": 4.15, "with_it": 4.16}, "wavenumbers_cm-1": "48 57 81 89 159 169 876 879 887 941 950 2158 2170 2175 2177", "to_the_nearest_spectators_Å": ["H5–H(l) 2.44", "H4–H(l) 2.46", "H3–H(l) 2.68"], "structure_Å": "Si1 0.00 0.00 3.54; H2 -0.78 0.81 4.52; H3 1.16 0.80 3.04; H4 -0.87 -0.38 2.39; H5 0.50 -1.23 4.22; H(l) 2.51 -2.56 3.81; H(l) -3.30 -0.01 2.36; H(l) 2.10 2.99 1.83"}, "run_times": ["a search for a fragment's layers with the learned potential PET-MAD (208 atoms): 12,442 s on 16 vCPUs (AMD EPYC).", "anneals by molecular dynamics, and relaxations with a learned potential, and not DFT (144 atoms): 141 s on one shared H100.", "relaxations with a learned potential, and not DFT, 2 runs (144 to 149 atoms): 2 s each on one shared H100.", "rev-vdW-DF2 relaxation of a slab in our DFT code, 9 runs (144 to 149 atoms): 504 to 1,381 s each on 16 vCPUs (AMD EPYC, Intel Xeon).", "rev-vdW-DF2 single point on a slab in our DFT code, with a search for lower electronic states, 3 runs (144 to 149 atoms): 88 to 1,155 s each on 16 vCPUs (AMD EPYC, Intel Xeon).", "a search for a fragment's poses with the learned potential PET-MAD (101 atoms): 230 s on 16 vCPUs (Intel Xeon).", "a search for a fragment's poses among spectators with the learned potential PET-MAD (149 atoms): 1,161 s on 16 vCPUs (Intel Xeon).", "r²SCAN+rVV10 single point on a slab in our DFT code, with a search for lower electronic states, 2 runs (144 to 149 atoms): 264 to 284 s each on 16 vCPUs (AMD EPYC, Intel Xeon).", "optB88-vdW single point on a slab in our DFT code, with a search for lower electronic states, 2 runs (144 to 149 atoms): 92 to 113 s each on 16 vCPUs (AMD EPYC, Intel Xeon).", "RPBE single point on a slab in our DFT code, with a search for lower electronic states, 2 runs (144 to 149 atoms): 64 to 116 s each on 16 vCPUs (AMD EPYC, Intel Xeon).", "rev-vdW-DF2 force constants of an adsorbate by finite differences in our DFT code (149 atoms): 2,171 s on 16 vCPUs (Intel Xeon)."]}